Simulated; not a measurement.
{"formula": "CaMn3O6", "space_group": "P2_1/c", "property": "magnetic ground state among collinear orders", "method": {"name": "r²SCAN+U (U = 1.7 eV on Mn)", "program": "dft", "known_error": "On oxides and halides with a U in our tests, it told rightly whether a magnet has a net moment or is an antiferromagnet in 158 of 184, missed measured ordered moments by 0.3 μB on average, and gave an order to 10 of 11 that really have none. Its competing phases and elements may have used any of our builds. Put on one zero, their energies agreed within 0.13 meV per atom in nine of ten, but about one magnetic run in fifty ended in another state."}, "notes": ["The moments are spins alone, and a site's is that within a sphere whose radius is about 0.4 of its atom's shortest bond.", "A label such as Mn1 counts that element's sites, in the structure's order.", "In our tests on oxides, the gap in r²SCAN with a U missed measured ones by 0.5 eV on average, and was about as often too wide as too narrow."], "caution": "Some of these results are doubtful; see the notes after them.", "values": {"magnetic_order": "antiferromagnetic", "kind_of_order_is_decided_in_this_method": true, "net_moment_μB_per_formula_unit": 0.0, "site_moments_μB": {"Mn1": [2.64, -2.64], "Mn2": [3.26, -3.26], "Mn3": [3.27, -3.27], "Mn4": [2.56, -2.56], "Mn5": [3.31, -3.31], "Mn6": [3.29, -3.29], "O1": [0.07, -0.07], "O4": [0.05, -0.05], "O5": [0.05, -0.05], "O6": [0.04, -0.04], "O8": [0.03, -0.03], "O9": [0.06, -0.06], "O10": [0.04, -0.04], "O12": [0.06, -0.06]}, "list_of_orders": [{"order": "the ground state's order (spins opposed in all of the Mn4–Mn6 pairs at 2.81 Å, none of the Mn1–Mn4 pairs at 2.87 Å, none of the Mn1–Mn6 pairs at 2.88 Å, none of the Mn1–Mn1 pairs at 2.97 Å, none of the Mn3–Mn6 pairs at 3.40 Å, all of the Mn1–Mn2 pairs at 3.77 Å, all of the Mn2–Mn4 pairs at 3.77 Å and none of the Mn4–Mn5 pairs at 3.81 Å)", "energy_meV_per_magnetic_atom": -18.7}, {"order": "spins opposed in all of the Mn4–Mn6 pairs at 2.81 Å, all of the Mn1–Mn4 pairs at 2.87 Å, all of the Mn1–Mn6 pairs at 2.88 Å, none of the Mn1–Mn1 pairs at 2.97 Å, all of the Mn3–Mn6 pairs at 3.40 Å, none of the Mn1–Mn2 pairs at 3.77 Å, all of the Mn2–Mn4 pairs at 3.77 Å and none of the Mn4–Mn5 pairs at 3.81 Å", "energy_meV_per_magnetic_atom": -16.5}, {"order": "spins opposed in all of the Mn4–Mn6 pairs at 2.81 Å, none of the Mn1–Mn4 pairs at 2.87 Å, none of the Mn1–Mn6 pairs at 2.88 Å, none of the Mn1–Mn1 pairs at 2.97 Å, all of the Mn3–Mn6 pairs at 3.40 Å, none of the Mn1–Mn2 pairs at 3.77 Å, none of the Mn2–Mn4 pairs at 3.77 Å and all of the Mn4–Mn5 pairs at 3.81 Å", "energy_meV_per_magnetic_atom": -15.1}, {"order": "parallel spins", "energy_meV_per_magnetic_atom": 0}]}, "structure": {"cell": {"a": 8.514, "b": 11.345, "c": 10.715, "beta": 122.59}, "sites": [["Ca", "4e", 0.0531, 0.1665, 0.2457], ["Ca", "4e", 0.4433, 0.1654, 0.2439], ["Mn", "4e", 0.0306, 0.0941, 0.9197], ["Mn", "4e", 0.0416, 0.6164, 0.9413], ["Mn", "4e", 0.294, 0.1057, 0.568], ["Mn", "4e", 0.3082, 0.5954, 0.5846], ["Mn", "4e", 0.3685, 0.6175, 0.9263], ["Mn", "4e", 0.3602, 0.0966, 0.9089], ["O", "4e", 0.0381, 0.0807, 0.4274], ["O", "4e", 0.1024, 0.645, 0.7873], ["O", "4e", 0.0994, 0.692, 0.5266], ["O", "4e", 0.1609, 0.0251, 0.1171], ["O", "4e", 0.1733, 0.5216, 0.3907], ["O", "4e", 0.2101, 0.1686, 0.6912], ["O", "4e", 0.2276, 0.196, 0.9682], ["O", "4e", 0.2992, 0.5827, 0.0645], ["O", "4e", 0.3701, 0.0913, 0.4249], ["O", "4e", 0.4316, 0.7012, 0.538], ["O", "4e", 0.4461, 0.649, 0.7903], ["O", "4e", 0.4991, 0.5101, 0.3695]], "relaxed_in": "r²SCAN+U (U = 1.7 eV on Mn)", "starting_structure": "a measured one from the Crystallography Open Database"}, "ground_state": {"method": "r²SCAN+U", "program": "dft", "energy_above_hull_meV_per_atom": 5}, "notes_on_the_results": {"notes": ["By their coarse meshes of k-points, the list's energies can be several meV off.", "Spins are opposed in all of the Mn4–Mn6 pairs at 2.79 Å and in all of the Mn2–Mn3 pairs at 2.81 Å.", "This is the lowest state found from 77 collinear starts. The list's distances and energies, per Mn, are from rougher runs with fewer k-points, on the structure relaxed from parallel spins. With the two compared states relaxed and with the full k-points, this state lies 23 meV per Mn below parallel spins. The list leaves out further states, from −15.0 up.", "The electrons with a U may settle in several states, and this is the lowest that a search found in this cell."]}}